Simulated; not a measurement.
{"material": "amorphous SiO₂/largely crystalline HfO₂ with an oxide layer of 50% Dy and 50% La, at 3.6×10¹⁴ cations/cm²", "family": "thinner and thicker dipole layers between amorphous silica and largely crystalline hafnia", "design": {"dopant": "La", "codopant": "Dy", "share": 50, "cations": 4}, "added_cations_1e14_per_cm2": {"Dy": 1.81, "La": 1.81}, "method": "Learned potentials made this structure. NEP89 quenched the two films, and PET-MAD relaxed them, and then, with every mass set to 25 u, melted the middle of the stack at 5000 K, held it at 3200 K for 4.5 ps, cooled it to 1400 K in 9 ps and then to 100 K, and relaxed it. r²SCAN in our DFT code at 500 eV (PAW, Γ point, dipole correction) then relaxed it for up to 12 steps, towards 0.12 eV/Å. Atoms tagged 0 stayed where the potentials put them, and those tagged 2 moved as one body. The undoped stacks' and crystalline oxides' values were calculated beforehand in our DFT code, with the same PAW files. A threshold shift is the vacuum step of a blank, which is the same stack with a layer of HfO₂, less this stack's. The learned potential is poor for open 4f shells, so it melted Y in place of Dy, and only the DFT relaxation tells the two apart. There Dy is trivalent, with its 4f electrons held in the core, so their levels are left out of the gap. The blank's layer has as many cations as this one. What HSE06 adds to the blank is taken from a blank with eight. No cell was tested for whether bonds still join the silica to the hafnia.", "check_against_measurements": "At this dose the method failed its check. With La, Al and Y, mean shifts from the blank were 0.165 V off, where predicting no shift gives 0.166, though the three came out in the measured order. From the stack with no layer, which wasn't the check's zero, they were 0.05 V off. The measured values were interpolated or scaled from other doses, and the other elements and quantities are unchecked at this one. Measured with Dy alone, in other stacks: about −0.25 V from a 1 nm cap, of which an unknown share reached the interface (Van Elshocht et al., Journal of Vacuum Science and Technology B 27, 209, 2009). Measured with La alone, in other stacks: −55 mV for each 10¹⁴/cm² (Suarez-Segovia et al., IEEE Electron Device Letters), and −0.35 V from a cap of unknown dose (Sato et al., VLSI Symposium 2008).", "limits": "There is no silicon channel, gate metal or fixed charge, and the layer was put at the interface by hand. The potentials have no explicit long-range electrostatics. PET-MAD's energies favour large dipoles more than r²SCAN's do, so it probably exaggerates differences between layers. The slab's free faces can set its gap. The melt's height is fixed by an assumed volume for each oxide, which the added thickness mostly repeats.", "note": "This is one small glass. Its step scatters from glass to glass by 0.6 to 1.2 V, depending on the layer, so only the mean of many is a prediction. A state's shares are as our DFT code divides it among the atoms, and another division would give other shares.", "caution": "Some of these results are doubtful; see the notes after them.", "zero_of_the_shifts": "The blank only adds HfO₂ to HfO₂, which should shift nothing, yet its vacuum step lies 0.21 ± 0.05 V from that of the stack with no layer, for an unknown cause. So the zero of these shifts is unsure by about that much, and those from the blank were mostly more negative than the measured ones.", "threshold_shift_of_all_cells_V": {"mean": -0.312, "standard_error": 0.072, "cells": 128, "mean_from_the_stack_with_no_layer": -0.099}, "r2SCAN": {"vacuum_step_hafnia_less_silica_eV": -1.492, "slab_gap_eV": 4.515, "highest_filled_state_shares": {"O": 0.95, "Si": 0.03, "Hf": 0.01, "La": 0.01, "Dy": 0.0}, "lowest_empty_state_shares": {"O": 0.42, "Si": 0.0, "Hf": 0.54, "La": 0.02, "Dy": 0.02}, "threshold_shift_V": -0.346, "largest_force_left_eV_per_angstrom": 0.361, "dopants": {"Dy": {"effective_coordination_number": 6.11, "oxygen_bond_angstrom": 2.275, "share_of_its_oxygens_on_Si": 0.43, "share_of_its_oxygens_on_Hf": 0.71}, "La": {"effective_coordination_number": 5.91, "oxygen_bond_angstrom": 2.429, "share_of_its_oxygens_on_Si": 0.5, "share_of_its_oxygens_on_Hf": 0.58}}, "Si_O_Si_bridges": 42, "oxygens_on_one_Si": 12, "O_O_bonds": 0}, "structure_from_the_learned_potentials": {"cell_angstrom": [10.5, 10.5, 28.0], "elements": "O Si Si O O Si Si O O Si O O O O O O Si Si O O O O O Si O O O O O Si O O Si Si Si O O O O O Si O Si O O Si O Si O O O O O O Si Si Si O Si O Si O O O O O Si Si Si O O O O O O O Hf O O Hf Hf O Hf O Hf O O Hf O O O Hf O O Hf O Hf O O Hf O O O O Hf O O O Hf Hf O O O Hf O Hf O Hf O O O Hf O Hf O Hf O O O Hf O O Hf O O Hf O Hf O O O Hf O O La O O La O Dy O Dy O O", "tags": "0111011010010010000011001111000001011000110100110100011000110100110110001221211212112121121222211112112222122112222121112112211212111221221121221111111111", "positions_angstrom": [[3.617, 1.126, 7.512], [0.061, 2.941, 10.74], [5.936, 9.271, 12.172], [8.015, 0.909, 10.332], [2.63, 7.328, 5.685], [9.089, 5.532, 12.964], [2.876, 2.446, 11.516], [6.095, 4.151, 5.922], [8.792, 5.652, 11.36], [1.507, 3.139, 6.308], [9.418, 0.23, 6.139], [1.922, 8.331, 10.138], [2.141, 4.634, 6.069], [0.182, 6.115, 6.131], [6.142, 2.741, 10.271], [10.441, 2.784, 5.976], [6.279, 2.517, 6.112], [1.749, 6.162, 6.461], [7.219, 9.412, 6.991], [8.988, 1.961, 8.062], [2.686, 1.329, 12.681], [7.014, 2.135, 12.62], [2.459, 2.173, 5.411], [8.832, 9.543, 7.092], [8.003, 4.579, 13.75], [5.004, 8.203, 11.34], [8.727, 7.006, 13.635], [0.626, 6.361, 10.899], [9.32, 8.074, 6.695], [2.61, 7.685, 8.781], [4.846, 8.746, 6.452], [6.202, 2.205, 7.711], [6.778, 5.261, 6.913], [8.918, 8.555, 13.047], [9.443, 6.507, 7.067], [0.052, 1.465, 10.026], [5.778, 0.207, 11.421], [1.699, 2.822, 7.903], [9.465, 6.393, 8.698], [7.808, 2.2, 5.661], [2.105, 1.418, 14.193], [5.949, 5.974, 10.587], [3.26, 8.761, 6.228], [10.234, 4.151, 9.692], [5.09, 1.649, 5.396], [9.194, 1.832, 6.437], [3.02, 1.705, 10.059], [1.203, 7.76, 11.519], [9.324, 9.931, 8.59], [10.321, 8.535, 12.157], [3.969, 6.852, 9.094], [2.619, 8.9, 7.706], [6.53, 4.688, 8.412], [2.316, 7.593, 12.678], [6.761, 1.474, 11.174], [3.077, 2.262, 8.539], [6.088, 8.315, 7.358], [6.265, 6.781, 6.868], [9.899, 5.672, 10.099], [1.489, 3.286, 11.409], [3.602, 1.123, 5.881], [9.463, 6.343, 18.318], [8.343, 5.433, 6.568], [1.749, 6.509, 8.069], [7.562, 8.908, 12.195], [2.771, 5.658, 14.944], [5.746, 3.326, 8.789], [9.228, 0.909, 9.273], [5.271, 7.278, 10.01], [5.972, 8.356, 8.991], [3.092, 10.142, 5.378], [4.138, 3.494, 8.639], [1.339, 9.702, 18.953], [0.267, 7.915, 20.598], [0.315, 9.666, 22.553], [6.315, 4.126, 16.722], [1.681, 9.664, 21.078], [8.858, 9.482, 14.399], [7.079, 8.24, 16.693], [6.93, 2.657, 21.097], [3.969, 7.56, 13.911], [5.519, 0.912, 20.608], [7.793, 2.706, 17.187], [8.687, 1.489, 15.8], [9.522, 4.408, 22.189], [8.927, 4.318, 16.742], [8.374, 9.662, 22.618], [1.433, 4.238, 14.636], [1.141, 4.407, 16.635], [8.041, 4.407, 20.81], [1.388, 7.814, 16.915], [6.93, 6.158, 21.096], [3.117, 9.662, 22.613], [8.376, 6.162, 22.618], [1.681, 2.663, 21.076], [5.254, 9.113, 13.629], [5.916, 7.969, 18.394], [9.521, 9.709, 17.693], [2.807, 2.683, 15.118], [6.933, 9.659, 21.092], [1.366, 2.719, 18.938], [3.843, 1.305, 17.612], [5.56, 2.658, 22.569], [5.514, 4.407, 20.61], [1.68, 6.164, 21.078], [2.796, 7.915, 20.794], [6.863, 9.666, 19.055], [8.045, 7.909, 20.805], [9.52, 7.91, 22.188], [5.414, 4.606, 18.451], [6.712, 6.115, 18.986], [5.516, 7.903, 20.61], [8.375, 2.657, 22.622], [9.522, 0.911, 22.187], [5.561, 6.156, 22.569], [2.51, 2.66, 17.238], [0.265, 4.413, 20.597], [5.477, 0.633, 18.518], [6.424, 2.67, 18.881], [0.659, 2.263, 14.123], [0.317, 2.664, 22.554], [8.158, 9.98, 16.247], [9.291, 2.538, 18.55], [4.263, 4.412, 22.19], [5.56, 9.66, 22.559], [2.779, 6.278, 16.893], [4.654, 6.487, 17.664], [2.798, 0.912, 20.792], [5.454, 6.204, 14.008], [4.263, 7.911, 22.19], [6.701, 0.772, 16.962], [1.183, 1.099, 16.952], [0.073, 0.883, 18.511], [2.794, 4.416, 20.794], [0.316, 6.162, 22.555], [0.206, 7.856, 18.485], [0.269, 0.917, 20.596], [4.265, 0.91, 22.189], [2.347, 0.008, 14.858], [4.466, 9.355, 18.171], [8.047, 0.91, 20.802], [10.309, 4.535, 18.294], [3.118, 2.663, 22.605], [3.118, 6.165, 22.61], [7.203, 6.027, 15.631], [3.978, 3.486, 12.001], [1.5, 6.136, 18.839], [5.916, 4.509, 12.246], [0.018, 5.08, 13.565], [2.658, 9.74, 16.828], [3.55, 4.3, 17.784], [8.894, 2.426, 13.756], [3.623, 7.938, 15.791], [9.44, 2.964, 11.85]]}, "structure_after_r2SCAN": {"cell_angstrom": [10.5, 10.5, 28.0], "elements": "O Si Si O O Si Si O O Si O O O O O O Si Si O O O O O Si O O O O O Si O O Si Si Si O O O O O Si O Si O O Si O Si O O O O O O Si Si Si O Si O Si O O O O O Si Si Si O O O O O O O Hf O O Hf Hf O Hf O Hf O O Hf O O O Hf O O Hf O Hf O O Hf O O O O Hf O O O Hf Hf O O O Hf O Hf O Hf O O O Hf O Hf O Hf O O O Hf O O Hf O O Hf O Hf O O O Hf O O La O O La O Dy O Dy O O", "tags": "0111011010010010000011001111000001011000110100110100011000110100110110001221211212112121121222211112112222122112222121112112211212111221221121221111111111", "positions_angstrom": [[3.617, 1.126, 7.512], [-0.155, 2.912, 10.732], [5.935, 9.24, 12.074], [7.932, 0.901, 10.288], [2.63, 7.328, 5.685], [8.982, 5.444, 12.752], [2.683, 2.298, 11.501], [6.095, 4.151, 5.922], [8.764, 5.696, 11.169], [1.507, 3.139, 6.308], [9.418, 0.23, 6.139], [1.88, 8.342, 10.088], [2.141, 4.634, 6.069], [0.182, 6.115, 6.131], [6.043, 2.733, 10.306], [10.441, 2.784, 5.976], [6.279, 2.517, 6.112], [1.749, 6.162, 6.461], [7.219, 9.412, 6.991], [8.988, 1.961, 8.062], [2.475, 0.961, 12.342], [6.936, 2.063, 12.679], [2.459, 2.173, 5.411], [8.832, 9.543, 7.092], [7.758, 4.619, 13.435], [4.899, 8.21, 11.32], [8.781, 6.924, 13.464], [0.687, 6.286, 10.869], [9.32, 8.074, 6.695], [2.61, 7.685, 8.781], [4.846, 8.746, 6.452], [6.202, 2.205, 7.711], [6.778, 5.261, 6.913], [8.838, 8.445, 12.808], [9.443, 6.507, 7.067], [-0.026, 1.43, 10.066], [5.741, 0.188, 11.368], [1.699, 2.822, 7.903], [9.465, 6.393, 8.698], [7.808, 2.2, 5.661], [1.797, 0.998, 13.817], [5.851, 5.939, 10.626], [3.26, 8.761, 6.228], [10.269, 4.118, 9.65], [5.09, 1.649, 5.396], [9.194, 1.832, 6.437], [3.005, 1.738, 10.039], [1.173, 7.745, 11.447], [9.324, 9.931, 8.59], [10.27, 8.514, 11.985], [3.969, 6.852, 9.094], [2.619, 8.9, 7.706], [6.53, 4.688, 8.412], [2.287, 7.592, 12.592], [6.729, 1.469, 11.199], [3.077, 2.262, 8.539], [6.088, 8.315, 7.358], [6.265, 6.781, 6.868], [9.944, 5.65, 10.039], [1.283, 3.174, 11.492], [3.602, 1.123, 5.881], [8.92, 6.062, 17.283], [8.343, 5.433, 6.568], [1.749, 6.509, 8.069], [7.498, 8.731, 11.9], [2.59, 5.501, 14.448], [5.746, 3.326, 8.789], [9.169, 0.891, 9.267], [5.256, 7.272, 10.012], [5.972, 8.356, 8.991], [3.092, 10.142, 5.378], [4.138, 3.494, 8.639], [0.669, 9.471, 18.256], [-0.355, 7.694, 19.882], [-0.306, 9.445, 21.836], [5.983, 3.999, 16.181], [1.06, 9.444, 20.362], [8.597, 9.39, 14.106], [6.417, 7.992, 16.104], [6.309, 2.437, 20.38], [3.943, 7.614, 13.78], [4.898, 0.692, 19.892], [7.259, 2.438, 16.696], [8.545, 1.059, 15.83], [8.9, 4.188, 21.472], [8.622, 3.772, 15.897], [7.753, 9.441, 21.902], [1.639, 3.987, 13.696], [0.821, 4.178, 15.951], [7.42, 4.187, 20.093], [0.903, 7.547, 16.294], [6.309, 5.938, 20.38], [2.496, 9.442, 21.896], [7.754, 5.941, 21.902], [1.06, 2.443, 20.359], [5.37, 9.136, 13.591], [5.069, 7.753, 17.665], [8.874, 9.282, 17.141], [2.544, 2.314, 14.605], [6.312, 9.439, 20.376], [0.761, 2.55, 18.222], [3.26, 1.065, 17.036], [4.939, 2.437, 21.852], [4.893, 4.186, 19.894], [1.059, 5.944, 20.362], [2.175, 7.694, 20.078], [6.244, 9.428, 18.302], [7.423, 7.689, 20.088], [8.899, 7.69, 21.472], [4.888, 4.411, 17.824], [6.173, 5.974, 18.211], [4.894, 7.683, 19.893], [7.753, 2.437, 21.905], [8.901, 0.69, 21.471], [4.94, 5.935, 21.852], [1.963, 2.435, 16.593], [-0.357, 4.192, 19.88], [4.915, 0.458, 17.852], [5.844, 2.435, 18.253], [0.382, 1.82, 13.719], [-0.304, 2.443, 21.837], [7.475, 9.702, 15.731], [8.699, 2.438, 18.085], [3.642, 4.191, 21.474], [4.938, 9.439, 21.843], [2.222, 5.943, 16.418], [3.736, 6.185, 17.727], [2.177, 0.691, 20.076], [5.274, 6.196, 13.767], [3.642, 7.69, 21.474], [6.097, 0.687, 16.211], [0.683, 0.804, 16.322], [-0.65, 0.639, 17.683], [2.173, 4.196, 20.078], [-0.305, 5.941, 21.838], [-0.412, 7.632, 17.764], [-0.352, 0.697, 19.88], [3.643, 0.69, 21.472], [2.129, -0.43, 14.402], [3.766, 9.257, 17.865], [7.426, 0.69, 20.085], [9.898, 4.229, 17.552], [2.496, 2.442, 21.888], [2.496, 5.944, 21.893], [7.249, 5.849, 15.496], [3.465, 3.439, 12.369], [0.838, 5.816, 18.178], [5.661, 4.444, 12.278], [-0.176, 4.764, 13.342], [2.111, 9.475, 16.451], [3.157, 3.973, 17.005], [8.843, 2.539, 13.827], [3.527, 7.687, 15.713], [9.171, 3.003, 11.755]]}, "notes_on_the_results": {"known_limit": "Where our DFT code holds a lanthanide's 4f shell in the core, it uses pslibrary's PAW files with an added f projector. That projector was set by agreement with VASP, so a repeat in VASP isn't wholly independent. "}, "run_times": ["melt and quench of 2 cells with the learned potential PET-MAD, 64 runs (154 atoms): 1,974 to 5,751 s each on 4 vCPUs (AMD EPYC, Intel Xeon).", "r²SCAN relaxation in our DFT code, 128 runs (154 atoms): 101 to 719 s each on 16 vCPUs (AMD EPYC, Intel Xeon).", "HSE06 single point in our DFT code, 4 runs (154 atoms): 476 to 935 s each on 16 vCPUs (AMD EPYC, Intel Xeon)."]}